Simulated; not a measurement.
{"title": "GeH₄(g) + NH₂* → NH(GeH₃)* + H₂(g), at a surface In atom on otherwise H-covered InN(0001)", "sort": "exchange with a surface group", "process": "epitaxy on InN from the vapour, or its doping, pretreatment or contamination", "equation": "GeH₄(g) + NH₂* → NH(GeH₃)* + H₂(g)", "surface": "H-covered InN(0001): the face that ends in In. Three top atoms in four bear H, except at the reacting site. The site is two neighbouring top atoms (In and In), of which the first bears NH₂ and the second H. The step takes place at the first of those two atoms. In the equation, * marks a group on the surface.", "molecules": ["germane"], "series": [{"series": "exchange with a surface group, as the crystal changes (reaction: GeH₄(g) + NH₂* → NH(GeH₃)* + H₂(g); face: (0001); cover of the other sites: H; other atom's group: H)", "what_changes": "the crystal", "here": "InN, at a surface In atom, with one top atom in four uncovered"}, {"series": "exchange with a surface group, as the reaction changes (crystal: InN; face: (0001); cover of the other sites: H; other atom's group: H; at a surface In atom, with one top atom in four uncovered)", "what_changes": "the reaction", "here": "GeH₄(g) + NH₂* → NH(GeH₃)* + H₂(g)"}], "method": {"slab": "The slab has 8 atomic layers, and was built at the bulk's r²SCAN+rVV10 lattice constants. Its lowest two layers are held, as is the underside's ending of H on three dangling bonds in four and BF₃ on the fourth. The top's reconstruction and cover were chosen, and weren't tested against others. For this record DFT relaxed all but the 45 held atoms of the slab's 128 (In₄₈B₃N₄₉H₁₉F₉), in a periodic cell of 12.25 by 12.25 Å at 120° (1.30 nm²) that is 30 Å high.", "dft": "Plane-wave PAW DFT in our DFT code, with a cutoff of 570 eV (around which the plane waves fade out), a 2×2 mesh of k-points shifted from Γ by 0.5 and 0.5 of a step, Gaussian smearing of 0.02 eV and a dipole correction. Each gas is one molecule in a box, at the same cutoff. Structures were converged on r²SCAN+rVV10's own forces, to 0.03 eV/Å unless a doubt says otherwise, by our optimiser, in which a learned potential only chooses the next point. Each energy is then a single point with a search for lower electronic states, magnetic ones included. The values in HSE06-D3(BJ), rev-vdW-DF2, RPBE and ωB97M-V are such single points on r²SCAN+rVV10's structures, and not those methods' own minima or saddles. RPBE has no dispersion term, so can put a state that dispersion binds, as it does a large adsorbed molecule, far too high.", "search": "Paths were searched with the potential PET-MAD (PET-MAD-S 1.6, learned from r²SCAN without spin), with D3(BJ) added. From 4 choices of reacting atoms it relaxed 112 poses with the bonds half made, tried to climb from 18 of them to saddles, and drove the bonds from 26 other starts, and found 4 paths, repeats included. The choices were of these sorts: the two bonds swap partners; the molecule's Ge atom gives one of its own H atoms to the leaving group, and takes the surface's. 2 of the lowest paths were then tried in DFT. The record gives one that runs downhill from the gas if there is one, and otherwise the lowest, preferring those without side reactions. Each saddle has a negative curvature in DFT, and was followed down on both sides. A lower path, or another reaction altogether, may exist. Any barrier between the gas and the path's start wasn't searched for in DFT.", "zero_point_terms": "They are harmonic, from the vibrations of 10 atoms at and around the reacting bonds, with all the others held. Each is for r²SCAN+rVV10's own states, and needn't suit a method whose value is between others.", "warnings": "The optimiser's points go through the program's interface for dynamics, which can warn of a trajectory's energy whenever the search jumps to an unrelated structure. A real change of electronic state at a given structure shows against its single point, and is then listed as a doubt."}, "known_errors": ["This sort of step hasn't been checked against measurements. Where 17 of our saddles' energies from the gas were set against experiments, mostly for small molecules on silicon and metals, r²SCAN+rVV10 was off by 0.38 eV on average (70% of their mean size), and too low in 16. On the same structures the error was 0.30 eV (55%) in rev-vdW-DF2, 0.28 eV (51%) in RPBE.", "In 94 random steps of this kind, a second search with two to four times the tries found a path more than 0.1 eV lower, or one with no barrier, in 6, where barriers averaged 1.0 eV. Six slower ones hadn't ended, and neither search can find a mechanism that wasn't among its routes.", "On our structures, mostly of non-metals, VASP's single points repeated 133 of r²SCAN+rVV10's barriers to 0.008 eV on average (1% of their mean size), and 159 reaction energies to 0.012 eV (1%). A finer k-mesh moved such values by under 0.01 eV on average (under 1%), and by 0.17 eV at most.", "Energies are electronic ones, extrapolated to no smearing, with no zero-point, thermal or entropy terms and no spin–orbit coupling. They hold for this slab and coverage, and the slab's size wasn't varied for this case."], "doubts": ["Some of these results are doubtful; see the notes after them."], "reacting_bonds": {"site_and_mechanism": "the two bonds swap partners", "bonds_to_form": ["Ge129–N126", "H130–H127"], "bonds_to_break": ["Ge129–H130", "N126–H127"]}, "outcome": "Two saddles were found on the path.", "values": [{"quantity": "barrier", "definition": "The energy of saddle 2 less that of intermediate 1. It's the path's largest rise from a minimum to a later saddle.", "eV": {"r²SCAN+rVV10": 1.37, "HSE06-D3(BJ)": 1.47, "rev-vdW-DF2": 1.3, "RPBE": 1.26, "ωB97M-V": 1.51}, "agreement": "The slab's 4 methods with dispersion span 0.21 eV, or 15% of r²SCAN+rVV10's value.", "zero_point_term_to_add_eV": {"r²SCAN+rVV10": -0.14}}, {"quantity": "saddle's energy from the gas"}, {"quantity": "reverse barrier", "definition": "The energy of saddle 1 less that of intermediate 1. It's the largest such rise on the way back from the path's end.", "eV": {"r²SCAN+rVV10": 1.06, "HSE06-D3(BJ)": 1.13, "rev-vdW-DF2": 1.01, "RPBE": 0.96, "ωB97M-V": 1.29}, "agreement": "The slab's 4 methods with dispersion span 0.28 eV, or 26% of r²SCAN+rVV10's value.", "zero_point_term_to_add_eV": {"r²SCAN+rVV10": -0.04}}, {"quantity": "adsorption energy", "definition": "The energy of the adsorbed complex less that of the reactants apart. It's negative where the gas binds, before it reacts. Only places near the reacting sites were searched.", "eV": {"r²SCAN+rVV10": -0.53, "HSE06-D3(BJ)": -0.63, "rev-vdW-DF2": -0.44, "RPBE": 0.03, "ωB97M-V": -0.58}, "agreement": "The slab's 4 methods with dispersion agree on the sign, and span 0.19 eV, or 36% of r²SCAN+rVV10's value.", "zero_point_term_to_add_eV": {"r²SCAN+rVV10": 0.03}}, {"quantity": "reaction energy", "definition": "The energy of the products apart less that of the reactants apart. It's negative where the step releases energy. The surface after was relaxed from this path's end, and may not be in its lowest form.", "eV": {"r²SCAN+rVV10": 0.31, "HSE06-D3(BJ)": 0.27, "rev-vdW-DF2": 0.29, "RPBE": 0.58, "ωB97M-V": 0.33}, "agreement": "The slab's 4 methods with dispersion agree on the sign, and span 0.06 eV, or 19% of r²SCAN+rVV10's value. RPBE, without dispersion, has the same sign as r²SCAN+rVV10.", "zero_point_term_to_add_eV": {"r²SCAN+rVV10": -0.17}}, {"quantity": "reaction energy before anything leaves", "definition": "The energy of the path's end less that of the reactants apart.", "eV": {"r²SCAN+rVV10": 0.31, "HSE06-D3(BJ)": 0.25, "rev-vdW-DF2": 0.27, "RPBE": 0.58, "ωB97M-V": 0.32}, "agreement": "The slab's 4 methods with dispersion agree on the sign, and span 0.07 eV, or 23% of r²SCAN+rVV10's value. RPBE, without dispersion, has the same sign as r²SCAN+rVV10.", "zero_point_term_to_add_eV": {"r²SCAN+rVV10": -0.13}}, {"quantity": "desorption energy of what leaves", "definition": "The energy of the products apart less that of the path's end. It includes the surface's relaxation afterwards, and no barrier to it was searched for.", "eV": {"r²SCAN+rVV10": 0.0, "HSE06-D3(BJ)": 0.02, "rev-vdW-DF2": 0.01, "RPBE": 0.01, "ωB97M-V": 0.01}, "agreement": "The slab's 4 methods with dispersion span 0.02 eV.", "zero_point_term_to_add_eV": {"r²SCAN+rVV10": -0.04}}], "notes": ["Where two minima follow each other on the path, the saddle between them wasn't located. They can differ in conformation or in bonding.", "The first search's path had its top at +0.54 eV from the reactants apart in r²SCAN+rVV10, and a saddle at which none of the step's bonds was clearly changing. So the search was repeated from another seed. That gave a path whose saddles and end reach +0.40 eV, and whose last energy, with any further reactions, is +0.28 eV. It was less sound or not clearly better, so this record gives the first. The first's last energy is +0.31 eV."], "states": {"about": "All of these are r²SCAN+rVV10's, unless a key names another method. An atom's number is its place in the cell, and a bonded neighbour is any atom within about 1.3 times the sum of the covalent radii, which at a saddle can be a mere contact. Energies count from the surface before the step, with any arriving gas far away. An imaginary wavenumber is from DFT's curvature along a direction that the optimiser's model gave, so its size is a lower limit. Stiff vibrations are the harmonic ones above 1300 cm⁻¹, of the atoms around the reacting bonds alone. A slab's gap and edges are those of the whole thin slab at its k-points, surface states and underside included, so they aren't the material's own. Those points omit Γ, so they can overstate even the slab's gap, and serve only to compare states. Where a molecule has no bound empty level, its LUMO is a state of its box. The dipole is the whole cell's, and is positive where its positive end is on top.", "in_order": [{"state": "the surface before the step", "is": "a minimum", "lengths_Å": {"N126–H127": 1.02}, "stiff_vibrations_per_cm": [1536, 3425, 3518], "bonded_neighbours_Å": {"N126": "H128 1.02, H127 1.02, In6 2.28, In1 2.28", "H127": "N126 1.02"}, "bader_charges_e": {"N126": -1.27, "H127": 0.38}, "gap_eV": {"r²SCAN+rVV10": 1.36, "HSE06-D3(BJ)": 1.98}, "band_edges_from_the_vacuum_eV": {"r²SCAN+rVV10": {"highest_filled": -6.23, "lowest_empty": -4.87}, "HSE06-D3(BJ)": {"highest_filled": -6.67, "lowest_empty": -4.68}}, "dipole_e_Å": 1.06}, {"state": "the arriving gas", "is": "a molecule of GeH₄", "lengths_Å": {"Ge129–H130": 1.52}, "stiff_vibrations_per_cm": [2165, 2175, 2175, 2176], "bonded_neighbours_Å": {"Ge129": "H130 1.52, H132 1.52, H133 1.52, H131 1.52", "H130": "Ge129 1.52"}, "bader_charges_e": {"Ge129": 1.32, "H130": -0.33}, "homo_lumo_gap_eV": {"r²SCAN+rVV10": 8.5, "HSE06-D3(BJ)": 8.66}}, {"state": "the adsorbed complex", "is": "a minimum off the path, the lowest that was found with the gas whole, which may lie at another site", "energy_eV": -0.53, "lengths_Å": {"Ge129–H130": 1.51, "H131–In10": 2.17, "Ge129–In10": 3.51}, "stiff_vibrations_per_cm": [1535, 1981, 2147, 2196, 2215, 3421, 3517], "bonded_neighbours_Å": {"In10": "N22 2.12, N24 2.12, N20 2.13, H131 2.17", "Ge129": "H130 1.51, H132 1.51, H133 1.52, H131 1.56", "H130": "Ge129 1.51", "H131": "Ge129 1.56, In10 2.17"}, "bader_charges_e": {"In10": 1.48, "Ge129": 1.35, "H130": -0.28, "H131": -0.4, "sum over the atoms from the gas": 0.05}, "gap_eV": {"r²SCAN+rVV10": 1.37, "HSE06-D3(BJ)": 1.99}, "dipole_e_Å": 1.38, "other_bonds_since_the_reactants": "In10–H131 formed"}, {"state": "the path's start", "is": "a minimum", "energy_eV": -0.32, "lengths_Å": {"Ge129–N126": 3.63, "H130–H127": 3.38, "Ge129–H130": 1.54, "N126–H127": 1.02}}, {"state": "saddle 1", "is": "a saddle", "energy_eV": 0.23, "lengths_Å": {"Ge129–N126": 2.26, "H130–H127": 3.11, "Ge129–H130": 1.73, "N126–H127": 1.02}, "angles_deg": {"H130–Ge129–N126": 79, "H127–N126–Ge129": 102, "Ge129–H130–H127": 59, "N126–H127–H130": 50}, "imaginary_wavenumber_per_cm": 198, "stiff_vibrations_per_cm": [1546, 1617, 1988, 2101, 2169, 3419, 3501], "bonded_neighbours_Å": {"N126": "H128 1.02, H127 1.02, In1 2.17, Ge129 2.26", "H127": "N126 1.02", "Ge129": "H133 1.52, H131 1.53, H132 1.56, H130 1.73, N126 2.26", "H130": "Ge129 1.73, In6 1.89"}, "bader_charges_e": {"N126": -1.23, "H127": 0.37, "Ge129": 1.48, "H130": -0.42}, "gap_eV": {"r²SCAN+rVV10": 1.37, "HSE06-D3(BJ)": 1.99}, "dipole_e_Å": 1.04, "other_bonds_since_the_reactants": "In6–H130 formed, and In6–N126 parted"}, {"state": "intermediate 1", "is": "a minimum", "energy_eV": -0.83, "lengths_Å": {"Ge129–N126": 1.91, "H130–H127": 4.58, "Ge129–H130": 3.22, "N126–H127": 1.02}, "stiff_vibrations_per_cm": [1557, 1750, 2153, 2207, 2227, 3355, 3441], "bonded_neighbours_Å": {"N126": "H128 1.02, H127 1.02, Ge129 1.91, In1 2.28", "H127": "N126 1.02", "Ge129": "H132 1.51, H133 1.51, H131 1.52, N126 1.91", "H130": "In6 1.74"}, "bader_charges_e": {"N126": -1.3, "H127": 0.41, "Ge129": 1.51, "H130": -0.36}, "gap_eV": {"r²SCAN+rVV10": 1.38, "HSE06-D3(BJ)": 2.01}, "dipole_e_Å": 1.33, "other_bonds_since_the_reactants": "In6–H130 formed, and In6–N126 parted"}, {"state": "intermediate 2", "is": "a minimum", "energy_eV": -0.83, "lengths_Å": {"Ge129–N126": 1.91, "H130–H127": 2.45, "Ge129–H130": 4.68, "N126–H127": 1.02}, "other_bonds_since_the_reactants": "In6–H130 formed, and In6–N126 parted"}, {"state": "saddle 2", "is": "a saddle", "energy_eV": 0.54, "lengths_Å": {"Ge129–N126": 1.85, "H130–H127": 0.77, "Ge129–H130": 3.66, "N126–H127": 2.25}, "angles_deg": {"H130–Ge129–N126": 55, "H127–N126–Ge129": 95, "Ge129–H130–H127": 32, "N126–H127–H130": 175}, "imaginary_wavenumber_per_cm": 43, "stiff_vibrations_per_cm": [2105, 2126, 2155, 3474, 3924], "bonded_neighbours_Å": {"N126": "H128 1.02, Ge129 1.85, In1 2.10", "H127": "H130 0.77", "Ge129": "H131 1.52, H133 1.53, H132 1.53, N126 1.85", "H130": "H127 0.77"}, "bader_charges_e": {"N126": -1.43, "H127": 0.08, "Ge129": 1.55, "H130": -0.08}, "gap_eV": {"r²SCAN+rVV10": 1.23, "HSE06-D3(BJ)": 1.93}, "dipole_e_Å": 0.89, "other_bonds_since_the_reactants": "In6–N126 parted"}, {"state": "intermediate 3", "is": "a minimum", "energy_eV": 0.14, "lengths_Å": {"Ge129–N126": 1.89, "H130–H127": 0.75, "Ge129–H130": 5.48, "N126–H127": 5.53}}, {"state": "the path's end", "is": "a minimum", "energy_eV": 0.31, "lengths_Å": {"Ge129–N126": 1.89, "H130–H127": 0.74, "Ge129–H130": 3.88, "N126–H127": 5.45}, "stiff_vibrations_per_cm": [2136, 2160, 2166, 3365, 4427], "bonded_neighbours_Å": {"N126": "H128 1.02, Ge129 1.89, In1 2.29, In6 2.29", "H127": "H130 0.74", "Ge129": "H131 1.52, H132 1.52, H133 1.53, N126 1.89", "H130": "H127 0.74"}, "bader_charges_e": {"N126": -1.42, "H127": 0.0, "Ge129": 1.53, "H130": 0.0}, "gap_eV": {"r²SCAN+rVV10": 1.36, "HSE06-D3(BJ)": 1.98}, "dipole_e_Å": 1.1}, {"state": "the surface after the step", "is": "a minimum", "lengths_Å": {"Ge129–N126": 1.89}, "stiff_vibrations_per_cm": [2133, 2155, 2164, 3367], "bonded_neighbours_Å": {"N126": "H128 1.02, Ge129 1.89, In6 2.29, In1 2.29", "Ge129": "H131 1.52, H132 1.52, H133 1.53, N126 1.89"}, "bader_charges_e": {"N126": -1.42, "Ge129": 1.53}, "gap_eV": {"r²SCAN+rVV10": 1.36, "HSE06-D3(BJ)": 1.98}, "band_edges_from_the_vacuum_eV": {"r²SCAN+rVV10": {"highest_filled": -6.19, "lowest_empty": -4.84}, "HSE06-D3(BJ)": {"highest_filled": -6.63, "lowest_empty": -4.65}}, "dipole_e_Å": 1.09}, {"state": "the leaving gas", "is": "a molecule of H₂", "lengths_Å": {"H130–H127": 0.74}, "stiff_vibrations_per_cm": [4429], "bonded_neighbours_Å": {"H127": "H130 0.74", "H130": "H127 0.74"}, "bader_charges_e": {"H127": 0.0, "H130": 0.0}, "homo_lumo_gap_eV": {"r²SCAN+rVV10": 10.91, "HSE06-D3(BJ)": 11.49}}]}, "structures": {"about": "Positions in Å of the reacting groups and the atoms that hold them, with the vacuum along +z. The slab is periodic in its plane, so two bonded atoms may be printed a cell apart. The minima and saddles are r²SCAN+rVV10's.", "the path's start": "In1 4.08 0.14 17.20; In6 4.06 3.36 17.22; N126 3.91 1.72 18.82; H127 3.12 1.70 19.46; H128 4.75 1.72 19.39; Ge129 3.89 4.81 20.73; H130 3.91 4.97 19.20; H131 5.17 4.08 21.12; H132 3.85 6.20 21.33; H133 2.66 4.00 21.10", "saddle 1": "In1 4.08 0.03 17.24; In6 4.07 3.47 17.15; N126 4.03 0.40 19.38; H127 3.11 0.09 19.72; H128 4.70 -0.21 19.84; Ge129 4.31 2.31 20.56; H130 4.09 2.95 18.97; H131 5.40 1.48 21.23; H132 4.76 3.76 20.89; H133 2.91 2.15 21.14", "saddle 2": "In1 4.07 0.02 17.32; In6 4.08 3.47 17.00; N126 3.78 0.79 19.25; H127 4.06 3.03 19.34; H128 2.81 0.65 19.50; Ge129 4.78 0.45 20.77; H130 4.22 3.78 19.35; H131 6.00 -0.39 20.43; H132 5.24 1.79 21.37; H133 3.89 -0.27 21.79", "the path's end": "In1 4.07 0.16 17.23; In6 4.07 3.34 17.23; N126 3.82 1.74 18.86; H127 4.27 2.40 24.25; H128 2.83 1.76 19.13; Ge129 4.68 1.62 20.54; H130 4.39 3.12 24.10; H131 5.60 0.40 20.53; H132 5.45 2.90 20.82; H133 3.55 1.43 21.55"}, "notes_on_the_results": {"doubts": ["As relaxed, the surface differs from the surface as it was built and described: it has gained 1 In–N bond.", "At saddle 2 none of the step's own bonds is clearly forming or breaking: each is either well beyond a bond's length or little changed by the unstable mode, in which H127 moves most. So it's either a very loose saddle or that of another motion on the way, such as a group's turning. Values that rest on it are this path's, and a better path may lie lower.", "The barrier counts from a well 0.30 eV below the whole adsorbed gas, in which a ligand has passed to the surface (In6–H130 formed). It isn't that of a direct exchange."]}, "run_times": ["relaxations with the learned potential PET-MAD and D3(BJ) (128 atoms): 89 s on 8 vCPUs (Intel Xeon).", "search for the step's paths with the learned potential PET-MAD and D3(BJ), 2 runs (133 atoms): 5,138 to 11,048 s each on 16 vCPUs (AMD EPYC, Intel Xeon).", "r²SCAN+rVV10 relaxation in our DFT code, with the learned potential PET-MAD choosing the steps, 9 runs (128 to 133 atoms): 74 to 380 s each on 16 vCPUs (AMD EPYC, Intel Xeon).", "r²SCAN+rVV10 single point in our DFT code, with a search for lower electronic states, 22 runs (128 to 133 atoms): 150 to 610 s each on 16 vCPUs (AMD EPYC, AMD EPYC 9755, Intel Xeon, Intel Xeon 6975P-C).", "r²SCAN+rVV10 relaxation of a molecule in our DFT code, with the learned potential PET-MAD choosing the steps, 3 runs (2 to 5 atoms): 15 to 19 s each on 8 vCPUs (AMD EPYC).", "r²SCAN+rVV10 single point of a molecule in our DFT code, with a search for lower electronic states, 3 runs (2 to 5 atoms): 19 to 28 s each on 8 vCPUs (AMD EPYC).", "r²SCAN+rVV10 search for saddles and their ends in our DFT code, with the learned potential PET-MAD choosing the steps, 2 runs (133 atoms): 7,311 to 12,014 s each on 16 vCPUs (AMD EPYC).", "rev-vdW-DF2 single point of a molecule in our DFT code, with a search for lower electronic states, 3 runs (2 to 5 atoms): 11 to 17 s each on 8 vCPUs (AMD EPYC, AMD EPYC 9755).", "RPBE single point of a molecule in our DFT code, with a search for lower electronic states, 3 runs (2 to 5 atoms): 6 to 10 s each on 8 vCPUs (AMD EPYC, AMD EPYC 9755).", "HSE06-D3(BJ) single point of a molecule in our DFT code, with a search for lower electronic states, 3 runs (2 to 5 atoms): 13 to 20 s each on 8 vCPUs (AMD EPYC, AMD EPYC 9755).", "ωB97M-V single point of a molecule in our DFT code, with a search for lower electronic states, 3 runs (2 to 5 atoms): 34 to 49 s each on 8 vCPUs (AMD EPYC, AMD EPYC 9755).", "rev-vdW-DF2 single point in our DFT code, with a search for lower electronic states (128 atoms): 114 s on 16 vCPUs (AMD EPYC).", "RPBE single point in our DFT code, with a search for lower electronic states (128 atoms): 132 s on 16 vCPUs (AMD EPYC).", "HSE06-D3(BJ) single point in our DFT code, with a search for lower electronic states (128 atoms): 29 s on one H200.", "ωB97M-V single point in our DFT code, with a search for lower electronic states (128 atoms): 88 s on one H100.", "rev-vdW-DF2 single points on 6 structures in our DFT code, with a search for lower electronic states, 2 runs (133 atoms): 1,525 to 2,139 s each on 16 vCPUs (AMD EPYC 9755).", "RPBE single points on 6 structures in our DFT code, with a search for lower electronic states, 2 runs (133 atoms): 804 to 1,342 s each on 16 vCPUs (AMD EPYC, AMD EPYC 9755).", "HSE06-D3(BJ) single points on 6 structures in our DFT code, with a search for lower electronic states (133 atoms): 8,782 s on 16 vCPUs (AMD EPYC).", "a run of our DFT code that needed more memory (131 atoms): 1,534 s on 16 vCPUs (AMD EPYC).", "ωB97M-V single points on 6 structures in our DFT code, with a search for lower electronic states, 2 runs (133 atoms): 542 to 561 s each on one H100.", "r²SCAN+rVV10 force constants by finite differences in our DFT code, 12 runs (128 to 133 atoms): 587 to 2,769 s each on 16 vCPUs (AMD EPYC, AMD EPYC 9755, Intel Xeon, Intel Xeon 6975P-C).", "r²SCAN+rVV10 force constants by finite differences in our DFT code, 3 runs (2 to 5 atoms): 30 to 72 s each on 8 vCPUs (AMD EPYC, AMD EPYC 9755).", "HSE06-D3(BJ) single points on 6 structures in our DFT code, with a search for lower electronic states (133 atoms): 194 s on one H100."]}